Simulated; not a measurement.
{"formula": "Y3Cu7Zn2", "space_group": "R-3m", "property": "orbital make-up of the electronic states", "method": {"name": "r²SCAN, with Löwdin's projections of the states", "program": "our DFT code", "known_error": "In our tests on 61 crystals, our DFT code and VASP agreed within 0.05 eV on a centre and 1 point on a share nine times in ten, but another choice of orbitals often changes a share by 10 to 60% of itself, and typically moves a centre by 0.1 eV, or by 0.3 for an early metal's d and 0.7 for a metal's p."}, "notes": ["Our DFT code projects the states on free atoms' orbitals, made orthogonal by Löwdin's method, and our own script averages over energy, so counts and shares are approximate.", "A shell's centre is the mean energy of the middle 80% of its filled states, over all its element's atoms, and its marks are the means around their 10% and 90% points. Its count includes its share of the bonds, so a formally empty shell has one too.", "In our tests against measurement (in arXiv:1505.05245 and arXiv:2007.11150), r²SCAN put the d states of Zn and Cd 1.6 to 3.2 eV too high.", "Energies are from the Fermi level, and states are counted down to −12 eV, or −17 for Y 4d and Zn 3d. A shell may have gaps between its marks, so its centre is a mean and needn't be a level. Weight in a distant band can pull a mark far out, and the centre too.", "Densities of states are of both spins, and are converged to about 5%, except beside narrow peaks and in dips. Those at the Fermi level are averaged over about 0.1 eV, so beside a steep edge they take in its tail.", "The rest of the states lies in shells that aren't named, such as most elements' outer s, or in no orbital, as between the atoms. Most metals' empty p shells aren't projected on, so their neighbours' counts and shares take in part of that weight.", "The d shell of Y is wide enough to take in part of the neighbours' states, so its weight in the filled states and at the Fermi level can be too high."], "values": {"filled_shells": {"Y 4d": {"electrons_per_atom": 2.4, "centre_eV": -2.28, "lower_mark_eV": -5.3, "upper_mark_eV": -0.2}, "Cu 3d": {"electrons_per_atom": 9.7, "centre_eV": -3.24, "lower_mark_eV": -4.2, "upper_mark_eV": -2.3}, "Zn 3d": {"electrons_per_atom": 10.0, "centre_eV": -7.58, "lower_mark_eV": -7.8, "upper_mark_eV": -7.1}}, "states_at_the_fermi_level_per_eV_per_atom": 0.54, "mean_states_per_eV_per_atom_in_ranges_from_the_fermi_level": {"−1.5 to 0 eV": 0.48, "−0.3 to 0 eV": 0.51, "0 to 0.3 eV": 0.55, "0 to 1.5 eV": 0.64}, "shares_at_the_fermi_level_percent": {"Y 4d": 49, "Cu 3d": 13, "the rest": 38}, "states_at_the_fermi_level_per_eV_per_atom_of_its_element": {"Y 4d": 1.06, "Cu 3d": 0.12, "Zn 3d": 0.013}}, "structure": {"cell": {"a": 5.188, "c": 24.682}, "sites": [["Y", "3a", 0, 0, 0], ["Y", "6c", 0, 0, 0.1418], ["Cu", "3b", 0, 0, 0.5], ["Cu", "18h", 0.1661, 0.8339, 0.4158], ["Zn", "6c", 0, 0, 0.3323]], "relaxed_in": "r²SCAN", "starting_structure": "a calculated one from the Alexandria database"}, "ground_state": {"method": "r²SCAN", "program": "our DFT code", "energy_above_hull_meV_per_atom": 39, "magnetic_order": "none"}, "notes_on_the_results": {"notes": ["Within 1.5 eV of the Fermi level the density of states, per eV and atom and averaged over about 0.1 eV, is highest (1.04) at +1.05 eV. It stays above half of that from +0.63 to +1.33 eV. Within 1.5 eV of the Fermi level it is lowest (0.32) at +1.45 eV."]}, "run_times": {"this_property": ["Our DFT code, r²SCAN single point with density of states (12 atoms, 8×8×8 k-mesh, 15×15×15 k-mesh for the density of states): 66 s on 16 vCPUs (Intel Xeon)."]}}